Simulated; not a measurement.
{"formula": "NiMnSc2O6", "space_group": "P2_1/c", "property": "surface energy and band edges", "of": {"face": "(0 0 1)", "terminations": ["Sc2O2, with O at 1.28 Å beneath it as cut", "O, with O at 0.09 Å and NiMn at 0.56 Å beneath it as cut"]}, "method": {"name": "r²SCAN+U (U = 2.4 eV on Ni and 1.7 eV on Mn) on a slab", "program": "dft"}, "notes": ["The cut breaks 22.5 Sc–O (2.10 to 2.74 Å), 3.7 Mn–O (1.91 Å) and 3.7 Ni–O (2.08 Å) bonds per nm², for the two new faces together.", "The slab's two sides differ, so its energy and stress are their means, and any pair of numbers is in the order of the terminations.", "With a U, the d or f electrons at a face may have several states, and no other was sought.", "The slab is bare and stoichiometric. A learned potential (PET-OMat) chose its cut.", "The remaining notes are on the crystal's structure and ground state.", "In our tests on oxides, the gap in r²SCAN with a U missed measured ones by 0.5 eV on average, and was about as often too wide as too narrow.", "r²SCAN+U can choose the wrong magnetic order, or give one to a crystal that really has none."], "caution": "Some of these results are doubtful; see the notes after them.", "structure": {"cell": {"a": 4.997, "b": 5.346, "c": 8.85, "beta": 123.5}, "sites": [["Ni", "2a", 0, 0, 0], ["Mn", "2d", 0.5, 0, 0.5], ["Sc", "4e", 0.2184, 0.0749, 0.7458], ["O", "4e", 0.1305, 0.1824, 0.4359], ["O", "4e", 0.2486, 0.7024, 0.4241], ["O", "4e", 0.3997, 0.0597, 0.2608]], "relaxed_in": "r²SCAN+U (U = 2.4 eV on Ni and 1.7 eV on Mn)", "starting_structure": "a calculated one from the Materials Project", "slab": {"atoms": 60, "thickness_A": 22.1, "surface_cell": {"a": 5.0, "b": 5.35, "gamma": 90.0}}}, "values": {"mean_surface_energy_J_per_m2": null, "ionisation_energy_eV": null, "electron_affinity_eV": null}, "ground_state": {"method": "r²SCAN+U", "program": "dft", "energy_above_hull_meV_per_atom": 22, "magnetic_order": "ferromagnetic"}, "notes_on_the_results": {"notes": ["As cut, the slab has an electric field inside, from a polar cut or from charge that passes between its sides, and it wasn't relaxed. Another termination of this face needn't have one. Such a field tilts a slab's levels, and makes its energy depend on its thickness. So its figures are unreliable, and none is given as a value."], "on_the_method": {"known_error": "None applies, since it gives no value."}}, "run_times": {"this_property": ["The learned potential PET-OMat, first guess at the structure, which DFT may not use (20 atoms): 14 s on 4 vCPUs (AMD EPYC).", "The learned potential PET-OMat, screening and relaxations of candidate slabs, 4 runs: from 3.1 min (at most 96 atoms, 1 face) to 12 min (at most 200 atoms, 2 faces) on 16 vCPUs (AMD EPYC), summing to 25 min.", "r²SCAN+U relaxation in a fixed cell (80 atoms, 6 k-points, spin-polarised, cell with vacuum, 6 steps): 1.9 min on 16 vCPUs (AMD EPYC).", "r²SCAN+U single point, 3 runs (spin-polarised): from 19 s (20 atoms, 75 k-points) to 2.1 min (80 atoms, 6 k-points, cell with vacuum) on 4 vCPUs (Intel Xeon 6975P-C), summing to 2.7 min.", "r²SCAN+U relaxation in a fixed cell, 5 runs (spin-polarised, cell with vacuum): from 54 s (40 atoms, 12 k-points, 7 steps) to 3.0 min (120 atoms, 6 k-points, 6 steps) on 16 vCPUs (AMD EPYC), summing to 7.2 min.", "r²SCAN+U single point, 15 runs (spin-polarised): from 12 s (20 atoms, 80 k-points) to 13 min (60 atoms, 121 k-points, cell with vacuum) on 16 vCPUs (AMD EPYC), summing to 33 min.", "r²SCAN+U single point (120 atoms, 66 k-points, spin-polarised, cell with vacuum): 23 min on 32 vCPUs (AMD EPYC).", "r²SCAN+U single point with band energies, 3 runs (spin-polarised, cell with vacuum): from 2.4 min (60 atoms, 15 k-points, bands at 29 k-points) to 4.8 min (120 atoms, 6 k-points, bands at 17 k-points) on 16 vCPUs (AMD EPYC), summing to 9.6 min.", "r²SCAN+U single point with band energies (20 atoms, 36 k-points, bands at 1 k-point, spin-polarised): 19 s on 4 vCPUs (AMD EPYC).", "HSE06 single point with band energies (20 atoms, 36 k-points, bands at 8 k-points, spin-polarised): 55 s on 16 vCPUs (AMD EPYC).", "HSE06 single point, 3 runs (spin-polarised, cell with vacuum): from 2.6 min (40 atoms, 6 k-points) to 5.8 min (80 atoms, 4 k-points) on 16 vCPUs (AMD EPYC), summing to 11 min.", "Together these used 36 vCPU-hours.", "These runs were for 5 cuts of its faces together."]}}